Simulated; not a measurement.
{"title": "I* + H* → HI(g), at the two atoms of one dimer (Ge–I and Sn–H) on Ge(001)-2×1", "sort": "recombinative desorption", "process": "epitaxy on Ge from the vapour, or its doping, pretreatment or contamination", "equation": "I* + H* → HI(g)", "surface": "Ge(001)-2×1: rows of dimers, eight to a cell. It is clean but for the reacting site. The site is the two atoms of one dimer (Ge and Sn), of which the first bears I and the second H. In the equation, * marks a group on the surface.", "series": [{"series": "recombinative desorption, as the reaction changes (crystal: Ge; face: (001)-2×1; cover of the other sites: none; site: the two atoms of one dimer; site's atoms: Ge and Sn)", "what_changes": "the reaction", "here": "I* + H* → HI(g), at the two atoms of one dimer (Ge–I and Sn–H)"}, {"series": "recombinative desorption, as the site's atoms change (reaction: I* + H* → HI(g); crystal: Ge; face: (001)-2×1; cover of the other sites: none; site: the two atoms of one dimer)", "what_changes": "the site's atoms", "here": "at the two atoms of one dimer (Ge–I and Sn–H)"}, {"series": "recombinative desorption, as the face changes (reaction: I* + H* → HI(g); crystal: Ge; cover of the other sites: none; site's atoms: Ge and Sn)", "what_changes": "the face", "here": "(001)-2×1, at the two atoms of one dimer (Ge–I and Sn–H)"}, {"series": "recombinative desorption, as the cover of the other sites changes (reaction: I* + H* → HI(g); crystal: Ge; face: (001)-2×1; at the two atoms of one dimer (Ge–I and Sn–H))", "what_changes": "the cover of the other sites", "here": "none"}, {"series": "recombinative desorption, as the site changes (reaction: I* + H* → HI(g); crystal: Ge; face: (001)-2×1; cover of the other sites: none; site's atoms: Ge and Sn)", "what_changes": "the site", "here": "at the two atoms of one dimer (Ge–I and Sn–H)"}], "method": {"slab": "The slab has 7 atomic layers, and was built at the bulk's r²SCAN+rVV10 lattice constants. Its lowest two layers are held, as is the underside's ending of H. The top's reconstruction and cover were chosen, and weren't tested against others. For this record DFT relaxed all but the 64 held atoms of the slab's 146 (SnGe₁₁₁H₃₃I), in a periodic cell of 16.00 by 16.00 Å at 90° (2.56 nm²) that is 27.5 Å high.", "dft": "Plane-wave PAW DFT in our DFT code, with a cutoff of 510 eV (around which the plane waves fade out), the single k-point (0.25, 0.25), Gaussian smearing of 0.02 eV and a dipole correction. Each gas is one molecule in a box, at the same cutoff. Structures were converged on r²SCAN+rVV10's own forces, to 0.03 eV/Å unless a doubt says otherwise, by our optimiser, in which a learned potential only chooses the next point. Each energy is then a single point with a search for lower electronic states, magnetic ones included. The values in HSE06-D3(BJ), rev-vdW-DF2 and RPBE are such single points on r²SCAN+rVV10's structures, and not those methods' own minima or saddles. RPBE has no dispersion term, so can put a state that dispersion binds, as it does a large adsorbed molecule, far too high.", "search": "Paths were searched with the potential PET-MAD (PET-MAD-S 1.6, learned from r²SCAN without spin), with D3(BJ) added. From 3 choices of reacting atoms it relaxed 189 poses with the bonds half made, tried to climb from 4 of them to saddles, and drove the bonds from 20 other starts, and found 21 paths, repeats included. 2 of the lowest paths were then tried in DFT. The record gives one that runs downhill from the gas if there is one, and otherwise the lowest, preferring those without side reactions. Each saddle has a negative curvature in DFT, and was followed down on both sides. A lower path, or another reaction altogether, may exist.", "zero_point_terms": "They are harmonic, from the vibrations of 8 atoms at and around the reacting bonds, with all the others held. Each is for r²SCAN+rVV10's own states, and needn't suit a method whose value is between others.", "warnings": "The optimiser's points go through the program's interface for dynamics, which can warn of a trajectory's energy whenever the search jumps to an unrelated structure. A real change of electronic state at a given structure shows against its single point, and is then listed as a doubt."}, "known_errors": ["This sort of step missed our check against measurements. Against 6 measured barriers to the desorption of H₂ from Si, Ge and diamond, and of HCl and HBr from Ge, with zero-point terms added and the lowest of our mechanisms for each, r²SCAN+rVV10 was off by 0.33 eV on average (15% of their mean size), and too high in 4. On the same structures the error was 0.34 eV (15%) in HSE06-D3(BJ), 0.43 eV (19%) in rev-vdW-DF2, 0.49 eV (21%) in RPBE. Of 8 differences over 0.3 eV between those cases, r²SCAN+rVV10 had the right sign in 8, and was off by 0.63 eV (39%) on average. Most of the references rest on desorption peaks with an assumed prefactor, and are uncertain by about 15%. The largest misses, on diamond, are each for one mechanism. ", "In 94 random steps of this kind, a second search with two to four times the tries found a path more than 0.1 eV lower, or one with no barrier, in 6, where barriers averaged 1.0 eV. Six slower ones hadn't ended, and neither search can find a mechanism that wasn't among its routes.", "On our structures, mostly of non-metals, VASP's single points repeated 133 of r²SCAN+rVV10's barriers to 0.008 eV on average (1% of their mean size), and 159 reaction energies to 0.012 eV (1%). A finer k-mesh moved such values by under 0.01 eV on average (under 1%), and by 0.17 eV at most.", "Energies are electronic ones, extrapolated to no smearing, with no zero-point, thermal or entropy terms and no spin–orbit coupling. They hold for this slab and coverage, and the slab's size wasn't varied for this case."], "reacting_bonds": {"site_and_mechanism": "the two groups join and leave", "bonds_to_form": ["I145–H146"], "bonds_to_break": ["Sn12–H146"], "bonds_free_to_break_or_stay": ["Ge11–I145"]}, "outcome": "One saddle was found on the path. The path's largest rise is from the surface before the step to the products apart.", "values": [{"quantity": "barrier", "definition": "The energy of the saddle less that of the surface before the step.", "eV": {"r²SCAN+rVV10": 1.41, "HSE06-D3(BJ)": 1.41, "rev-vdW-DF2": 1.15, "RPBE": 1.15}, "agreement": "The slab's 3 methods with dispersion span 0.26 eV, or 18% of r²SCAN+rVV10's value.", "zero_point_term_to_add_eV": {"r²SCAN+rVV10": -0.04}}, {"quantity": "reverse barrier", "definition": "The energy of the saddle less that of the path's end.", "eV": {"r²SCAN+rVV10": 0.03, "HSE06-D3(BJ)": 0.04, "rev-vdW-DF2": 0.04, "RPBE": 0.03}, "agreement": "The slab's 3 methods with dispersion span 0.01 eV.", "zero_point_term_to_add_eV": {"r²SCAN+rVV10": -0.01}}, {"quantity": "largest rise", "definition": "Each method's own largest rise from one state to a later one, between the reactants and the products, among the states that it calculated. In r²SCAN+rVV10 it's from the surface before the step to the products apart.", "eV": {"r²SCAN+rVV10": 1.9, "HSE06-D3(BJ)": 1.98, "rev-vdW-DF2": 1.54, "RPBE": 1.15}, "agreement": "The slab's 3 methods with dispersion span 0.44 eV, or 23% of r²SCAN+rVV10's value.", "zero_point_term_to_add_eV": {"r²SCAN+rVV10": -0.05}}, {"quantity": "reaction energy", "definition": "The energy of the products apart less that of the surface before the step. It's negative where the step releases energy. The surface after is the lowest of 3 relaxed forms.", "eV": {"r²SCAN+rVV10": 1.9, "HSE06-D3(BJ)": 1.98, "rev-vdW-DF2": 1.54, "RPBE": 1.14}, "agreement": "The slab's 3 methods with dispersion agree on the sign, and span 0.44 eV, or 23% of r²SCAN+rVV10's value. RPBE, without dispersion, has the same sign as r²SCAN+rVV10.", "zero_point_term_to_add_eV": {"r²SCAN+rVV10": -0.05}}, {"quantity": "reaction energy before anything leaves", "definition": "The energy of the path's end less that of the surface before the step.", "eV": {"r²SCAN+rVV10": 1.38, "HSE06-D3(BJ)": 1.37, "rev-vdW-DF2": 1.11, "RPBE": 1.12}, "agreement": "The slab's 3 methods with dispersion agree on the sign, and span 0.27 eV, or 20% of r²SCAN+rVV10's value. RPBE, without dispersion, has the same sign as r²SCAN+rVV10.", "zero_point_term_to_add_eV": {"r²SCAN+rVV10": -0.02}}, {"quantity": "desorption energy of what leaves", "definition": "The energy of the products apart less that of the path's end. It includes the surface's relaxation afterwards, and no barrier to it was searched for.", "eV": {"r²SCAN+rVV10": 0.52, "HSE06-D3(BJ)": 0.61, "rev-vdW-DF2": 0.43, "RPBE": 0.02}, "agreement": "The slab's 3 methods with dispersion agree on the sign, and span 0.18 eV, or 35% of r²SCAN+rVV10's value.", "zero_point_term_to_add_eV": {"r²SCAN+rVV10": -0.03}}], "rate_constants": {"about": "log₁₀ of rates in s⁻¹ over one saddle at one site, by harmonic transition-state theory. Each takes its method's energies, and r²SCAN+rVV10's quantum vibrations of the atoms that the zero-point terms cover, with those under 50 cm⁻¹ raised to that. The spread is that of the methods with dispersion. It isn't the whole error, since tunnelling, other paths, anharmonic motion and the other atoms' entropy are left out. None is given where a barrier is too low for the theory, or from a molecule that the method binds by under 3kT. They haven't been checked against measurements, and aren't rates of growth or etching.", "tables": [{"of": "From the surface before the step over the saddle. The products lie above this saddle, so the whole step can be far slower.", "rates": [{"celsius": 300, "log10_per_second": {"r²SCAN+rVV10": 1.0, "HSE06-D3(BJ)": 0.9, "rev-vdW-DF2": 3.2, "RPBE": 3.3}, "spread_in_decades": 2.3}, {"celsius": 400, "log10_per_second": {"r²SCAN+rVV10": 2.8, "HSE06-D3(BJ)": 2.8, "rev-vdW-DF2": 4.7, "RPBE": 4.8}, "spread_in_decades": 1.9}, {"celsius": 500, "log10_per_second": {"r²SCAN+rVV10": 4.2, "HSE06-D3(BJ)": 4.1, "rev-vdW-DF2": 5.8, "RPBE": 5.9}, "spread_in_decades": 1.7}]}, {"of": "Backwards from the path's end over the saddle. The molecule can desorb instead, so this doesn't rank gases by how readily they react.", "rates": [{"celsius": 300, "log10_per_second": {"r²SCAN+rVV10": null, "HSE06-D3(BJ)": 11.6, "rev-vdW-DF2": null, "RPBE": null}}, {"celsius": 400, "log10_per_second": {"r²SCAN+rVV10": null, "HSE06-D3(BJ)": 11.6, "rev-vdW-DF2": null, "RPBE": null}}, {"celsius": 500, "log10_per_second": {"r²SCAN+rVV10": null, "HSE06-D3(BJ)": 11.6, "rev-vdW-DF2": null, "RPBE": null}}]}]}, "states": {"about": "All of these are r²SCAN+rVV10's, unless a key names another method. An atom's number is its place in the cell, and a bonded neighbour is any atom within about 1.3 times the sum of the covalent radii, which at a saddle can be a mere contact. Energies count from the surface before the step, with any arriving gas far away. An imaginary wavenumber is from DFT's curvature along a direction that the optimiser's model gave, so its size is a lower limit. Stiff vibrations are the harmonic ones above 1300 cm⁻¹, of the atoms around the reacting bonds alone. Bader's charges are left out where their basins were doubtful, and on a slab with covalent bonds between like atoms, where their signs can mislead. Löwdin's are on another scale, and are too positive by the electrons that their orbitals miss, as their mean shows. A slab's gap and edges are those of the whole thin slab at its k-points, surface states and underside included, so they aren't the material's own. Those points omit Γ, so they can overstate even the slab's gap, and serve only to compare states. Where a molecule has no bound empty level, its LUMO is a state of its box. The dipole is the whole cell's, and is positive where its positive end is on top.", "in_order": [{"state": "the surface before the step", "is": "a minimum", "energy_eV": 0.0, "lengths_Å": {"I145–H146": 4.51, "Sn12–H146": 1.72, "Ge11–I145": 2.57}, "stiff_vibrations_per_cm": [1860], "bonded_neighbours_Å": {"Ge11": "Ge27 2.46, Ge23 2.46, I145 2.57, Sn12 2.68", "Sn12": "H146 1.72, Ge24 2.63, Ge28 2.63, Ge11 2.68", "I145": "Ge11 2.57", "H146": "Sn12 1.72"}, "loewdin_charges_e": {"Ge11": 0.07, "Sn12": 0.36, "I145": -0.12, "H146": -0.07, "mean of all atoms": 0.03}, "gap_eV": {"r²SCAN+rVV10": 0.76, "HSE06-D3(BJ)": 1.11}, "band_edges_from_the_vacuum_eV": {"r²SCAN+rVV10": {"highest_filled": -5.23, "lowest_empty": -4.47}, "HSE06-D3(BJ)": {"highest_filled": -5.34, "lowest_empty": -4.23}}, "dipole_e_Å": -0.23}, {"state": "the path's start", "is": "a minimum", "energy_eV": 0.0, "lengths_Å": {"I145–H146": 4.5, "Sn12–H146": 1.72, "Ge11–I145": 2.56}}, {"state": "the saddle", "is": "a saddle", "energy_eV": 1.41, "lengths_Å": {"I145–H146": 1.65, "Sn12–H146": 2.82, "Ge11–I145": 2.93}, "angles_deg": {"Sn12–H146–I145": 127, "Ge11–I145–H146": 77}, "imaginary_wavenumber_per_cm": 32, "stiff_vibrations_per_cm": [1908], "bonded_neighbours_Å": {"Ge11": "Ge23 2.45, Ge27 2.45, Sn12 2.76, I145 2.93", "Sn12": "Ge28 2.71, Ge24 2.71, Ge11 2.76", "I145": "H146 1.65, Ge11 2.93", "H146": "I145 1.65"}, "loewdin_charges_e": {"Ge11": 0.06, "Sn12": 0.03, "I145": 0.21, "H146": 0.1, "mean of all atoms": 0.03}, "gap_eV": {"r²SCAN+rVV10": 0.75, "HSE06-D3(BJ)": 1.1}, "dipole_e_Å": 0.19}, {"state": "the path's end", "is": "a minimum", "energy_eV": 1.38, "lengths_Å": {"I145–H146": 1.62, "Sn12–H146": 3.85, "Ge11–I145": 2.98}, "stiff_vibrations_per_cm": [2230], "bonded_neighbours_Å": {"Ge11": "Ge23 2.45, Ge27 2.45, Sn12 2.78, I145 2.98", "Sn12": "Ge28 2.73, Ge24 2.73, Ge11 2.78", "I145": "H146 1.62, Ge11 2.98", "H146": "I145 1.62"}, "loewdin_charges_e": {"Ge11": 0.06, "Sn12": 0.06, "I145": 0.24, "H146": 0.11, "mean of all atoms": 0.03}, "gap_eV": {"r²SCAN+rVV10": 0.74, "HSE06-D3(BJ)": 1.09}, "dipole_e_Å": 0.26}, {"state": "the surface after the step", "is": "a minimum", "bonded_neighbours_Å": {"Ge11": "Ge27 2.43, Ge23 2.43, Sn12 2.75", "Sn12": "Ge28 2.72, Ge24 2.72, Ge11 2.75"}, "loewdin_charges_e": {"Ge11": 0.14, "Sn12": 0.09, "mean of all atoms": 0.03}, "gap_eV": {"r²SCAN+rVV10": 0.74, "HSE06-D3(BJ)": 1.09}, "band_edges_from_the_vacuum_eV": {"r²SCAN+rVV10": {"highest_filled": -5.12, "lowest_empty": -4.38}, "HSE06-D3(BJ)": {"highest_filled": -5.21, "lowest_empty": -4.13}}, "dipole_e_Å": -0.07}, {"state": "the leaving gas", "is": "a molecule of HI", "lengths_Å": {"I145–H146": 1.61}, "stiff_vibrations_per_cm": [2321], "bonded_neighbours_Å": {"I145": "H146 1.61", "H146": "I145 1.61"}, "loewdin_charges_e": {"I145": -0.04, "H146": 0.11, "mean of all atoms": 0.04}, "homo_lumo_gap_eV": {"r²SCAN+rVV10": 5.62, "HSE06-D3(BJ)": 6.19}}]}, "structures": {"about": "Positions in Å of the reacting groups and the atoms that hold them, with the vacuum along +z. The slab is periodic in its plane, so two bonded atoms may be printed a cell apart. The minima and saddles are r²SCAN+rVV10's.", "the path's start": "Ge11 8.51 8.00 15.26; Sn12 11.18 8.00 15.54; Ge23 8.09 5.87 14.10; Ge24 11.93 5.95 14.07; Ge27 8.09 10.13 14.10; Ge28 11.93 10.05 14.07; I145 7.34 8.00 17.54; H146 11.82 8.00 17.13", "the saddle": "Ge11 8.76 8.00 15.05; Sn12 11.36 8.00 15.96; Ge23 8.07 5.86 14.09; Ge24 11.92 6.07 14.13; Ge27 8.07 10.14 14.10; Ge28 11.93 9.93 14.13; I145 7.77 7.99 17.81; H146 9.42 8.00 17.99", "the path's end": "Ge11 8.77 8.00 15.07; Sn12 11.38 8.00 16.02; Ge23 8.08 5.86 14.08; Ge24 11.91 6.09 14.14; Ge27 8.08 10.13 14.09; Ge28 11.91 9.91 14.14; I145 7.07 7.99 17.52; H146 8.39 7.98 18.45"}, "run_times": ["relaxations with the learned potential PET-MAD and D3(BJ) (146 atoms): 34 s on 8 vCPUs (AMD EPYC).", "r²SCAN+rVV10 relaxation in our DFT code, with the learned potential PET-MAD choosing the steps, 6 runs (144 to 146 atoms): 113 to 566 s each on 16 vCPUs (AMD EPYC, Intel Xeon).", "r²SCAN+rVV10 single point in our DFT code, with a search for lower electronic states, 10 runs (144 to 146 atoms): 240 to 1,411 s each on 16 vCPUs (AMD EPYC, AMD EPYC 9755, Intel Xeon 6975P-C).", "search for the step's paths with the learned potential PET-MAD and D3(BJ) (146 atoms): 4,410 s on 16 vCPUs (AMD EPYC).", "r²SCAN+rVV10 search for saddles and their ends in our DFT code, with the learned potential PET-MAD choosing the steps (146 atoms): 3,578 s on 16 vCPUs (AMD EPYC).", "r²SCAN+rVV10 relaxation of a molecule in our DFT code, with the learned potential PET-MAD choosing the steps (2 atoms): 15 s on 8 vCPUs (Intel Xeon).", "r²SCAN+rVV10 single point of a molecule in our DFT code, with a search for lower electronic states (2 atoms): 25 s on 8 vCPUs (Intel Xeon).", "rev-vdW-DF2 single point of a molecule in our DFT code, with a search for lower electronic states (2 atoms): 22 s on 8 vCPUs (Intel Xeon).", "RPBE single point of a molecule in our DFT code, with a search for lower electronic states (2 atoms): 11 s on 8 vCPUs (Intel Xeon).", "HSE06-D3(BJ) single point of a molecule in our DFT code, with a search for lower electronic states (2 atoms): 24 s on 8 vCPUs (Intel Xeon).", "rev-vdW-DF2 single point in our DFT code, with a search for lower electronic states (146 atoms): 328 s on 16 vCPUs (Intel Xeon 6975P-C).", "RPBE single point in our DFT code, with a search for lower electronic states (146 atoms): 242 s on 16 vCPUs (Intel Xeon 6975P-C).", "HSE06-D3(BJ) single point in our DFT code, with a search for lower electronic states (146 atoms): 57 s on one H100.", "rev-vdW-DF2 single points on 3 structures in our DFT code, with a search for lower electronic states (146 atoms): 1,297 s on 16 vCPUs (Intel Xeon).", "RPBE single points on 3 structures in our DFT code, with a search for lower electronic states (146 atoms): 660 s on 16 vCPUs (AMD EPYC).", "HSE06-D3(BJ) single points on 3 structures in our DFT code, with a search for lower electronic states (146 atoms): 122 s on one H100.", "r²SCAN+rVV10 force constants by finite differences in our DFT code, 4 runs (144 to 146 atoms): 834 to 2,351 s each on 16 vCPUs (AMD EPYC, Intel Xeon 6975P-C).", "r²SCAN+rVV10 force constants by finite differences in our DFT code (2 atoms): 47 s on 8 vCPUs (Intel Xeon)."]}